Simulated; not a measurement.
{"formula": "Ca4La2Sb3O2", "space_group": "I4/mmm", "property": "Mössbauer parameters", "of": {"nucleus": "121Sb"}, "method": {"name": "r²SCAN+rVV10", "program": "dft", "known_error": "In our tests its isomer shifts missed 16 measured ones by 0.5 mm/s on average, and its quadrupole couplings missed 83 measured ones of various elements, three of them Sb's, by 10% in the median."}, "notes": ["The parameters are for atoms at rest. Velocities are for the γ ray of 37.13 keV. The coupling is eQVzz, for the ground level's tabulated quadrupole moment Q of −543 mb (Stone, IAEA, INDC(NDS)-0833, 2021). A site's number counts its element's sites in the structure's order.", "The isomer shift is against InSb, from the density at the nucleus by a straight line that is fitted to the measured shifts of 16 sites. In our tests that line put InSb itself at +0.47 mm/s, and not at zero. How well it ranks similar crystals hasn't been tested.", "Spin–orbit coupling is left out, which can move the gradients at and beside Sb. In our tests it moved some heavy elements' by next to nothing, and Bi's in Bi₂Se₃ by over half."], "caution": "Some of these results are doubtful; see the notes after them.", "structure": {"cell": {"a": 4.71, "c": 25.605}, "sites": [["Ca", "8g", 0, 0.5, 0.0817], ["La", "4e", 0, 0, 0.3081], ["Sb", "2a", 0, 0, 0], ["Sb", "4e", 0, 0, 0.1754], ["O", "4e", 0, 0, 0.4001]], "relaxed_in": "r²SCAN+rVV10", "starting_structure": "a calculated one from the Alexandria database"}, "values": {"sites": {"Sb1": {"isomer_shift_mm_per_s": 1.91, "quadrupole_coupling_mm_per_s": -1.65, "Vzz_1e21_V_per_m2": 3.76, "asymmetry": 0, "Vzz_axis": "along c"}, "Sb2": {"isomer_shift_mm_per_s": 1.61, "quadrupole_coupling_mm_per_s": -0.17, "Vzz_1e21_V_per_m2": 0.4, "asymmetry": 0, "Vzz_axis": "along c (towards a neighbouring La)"}}, "mean_isomer_shift_mm_per_s": 1.71}, "ground_state": {"method": "r²SCAN+rVV10", "program": "dft", "energy_above_hull_meV_per_atom": 18, "magnetic_order": "none"}, "notes_on_the_results": {"notes": ["At Sb2, a coarser mesh of k-points changes the quadrupole coupling by 0.04 mm/s.", "By Löwdin's projections, Sb1's valence shell holds 1.52 s and 4.29 p electrons, of which the p orbital along the axis of Vzz holds 1.38 electrons, and the two across it 1.45 each on average; Sb2's valence shell holds 1.53 s and 4.04 p electrons, of which the p orbital along the axis of Vzz holds 1.38 electrons, and the two across it 1.33 each on average. These counts move charge from anions to cations, so they compare only between sites with like neighbours, and to about 0.03 electron. In our tests an imbalance of under 0.2 electron followed the gradient poorly. In a few test crystals an s electron was worth about −19 mm/s of shift, and a p electron +1."]}, "run_times": {"this_property": ["r²SCAN+rVV10 single point with electric field gradients (11 atoms, 675 k-points): 15 s on 16 vCPUs (AMD EPYC).", "r²SCAN+rVV10 single point with electric field gradients (11 atoms, 324 k-points): 42 s on 4 vCPUs (AMD EPYC).", "r²SCAN+rVV10 single point (11 atoms, 324 k-points): 50 s on 4 vCPUs (AMD EPYC).", "Together these used 10 vCPU-minutes."]}}